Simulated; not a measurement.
{"formula": "AgAl3", "space_group": "R-3m", "property": "orbital make-up of the electronic states", "method": {"name": "r²SCAN, with Löwdin's projections of the states", "program": "our DFT code", "known_error": "In our tests on 61 crystals, our DFT code and VASP agreed within 0.05 eV on a centre and 1 point on a share nine times in ten, but another choice of orbitals often changes a share by 10 to 60% of itself, and typically moves a centre by 0.1 eV, or by 0.3 for an early metal's d and 0.7 for a metal's p."}, "notes": ["Our DFT code projects the states on free atoms' orbitals, made orthogonal by Löwdin's method, and our own script averages over energy, so counts and shares are approximate.", "A shell's centre is the mean energy of the middle 80% of its filled states, over all its element's atoms, and its marks are the means around their 10% and 90% points. Its count includes its share of the bonds, so a formally empty shell has one too.", "Energies are from the Fermi level, and states are counted down to −12 eV, or −17 for Al 3p. A shell may have gaps between its marks, so its centre is a mean and needn't be a level. Weight in a distant band can pull a mark far out, and the centre too.", "Densities of states are of both spins, and are converged to about 5%, except beside narrow peaks and in dips. Those at the Fermi level are averaged over about 0.1 eV, so beside a steep edge they take in its tail.", "The rest of the states lies in shells that aren't named, such as most elements' outer s, or in no orbital, as between the atoms. Most metals' empty p shells aren't projected on, so their neighbours' counts and shares take in part of that weight."], "structure": {"cell": {"a": 2.884, "c": 27.134}, "sites": [["Ag", "3a", 0, 0, 0], ["Al", "3b", 0, 0, 0.5], ["Al", "6c", 0, 0, 0.2498]], "relaxed_in": "r²SCAN", "starting_structure": "a calculated one from the Alexandria database"}, "values": {"filled_shells": {"Ag 4d": {"electrons_per_atom": 9.8, "centre_eV": -5.81, "lower_mark_eV": -7.1, "upper_mark_eV": -4.3}, "Al 3p": {"electrons_per_atom": 2.2, "centre_eV": -4.42, "lower_mark_eV": -8.7, "upper_mark_eV": -0.9}}, "states_at_the_fermi_level_per_eV_per_atom": 0.32, "mean_states_per_eV_per_atom_in_ranges_from_the_fermi_level": {"−1.5 to 0 eV": 0.31, "−0.3 to 0 eV": 0.33, "0 to 0.3 eV": 0.35, "0 to 1.5 eV": 0.35}, "shares_at_the_fermi_level_percent": {"Al 3p": 56, "Ag 4d": 4, "the rest": 39}, "states_at_the_fermi_level_per_eV_per_atom_of_its_element": {"Ag 4d": 0.058, "Al 3p": 0.24}}, "ground_state": {"method": "r²SCAN", "program": "our DFT code", "energy_above_hull_meV_per_atom": 16, "magnetic_order": "none"}, "notes_on_the_results": {"notes": ["Within 1.5 eV of the Fermi level the density of states, per eV and atom and averaged over about 0.1 eV, is highest (0.39) at +1.45 eV. Within 1.5 eV of the Fermi level it is lowest (0.27) at −0.75 eV.", "The remaining notes are on the crystal's structure and ground state.", "Another structure of this formula, one from Alexandria in space group Pmmn, lies 10 meV per atom below the crystal."]}, "run_times": {"this_property": ["Our DFT code, r²SCAN single point with density of states (4 atoms, 14×14×14 k-mesh, 26×26×26 k-mesh for the density of states): 9 s on 16 vCPUs (Intel Xeon)."]}}